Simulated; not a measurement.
{"material": "amorphous Ge₂₇As₂₃Se₄₄S₆", "nominal_atomic_percent": {"As": 23.0, "Ge": 27.0, "S": 6.0, "Se": 44.0}, "how_its_cells_were_made": "A learned potential (a NEP) cooled 6 melts of about 100 atoms (starting temperature 1200 K) at 0.7 K/ps, under 0.3 GPa, and another, PET-MAD, annealed them. VASP, in r²SCAN+rVV10 without spin, then relaxed each glass's atoms and volume at 0 K. The melts were cooled under a load, which was chosen to bring six trial glasses near their measured densities. So fast a quench leaves more disorder than a real glass has, and the composition may really crystallise or unmix.", "cells": 6, "density": {"method": "The volume that VASP's r²SCAN+rVV10 gave after the learned potential's quench.", "known_error": "It was about 4% under the measured density in 32 chalcogenide glasses and films.", "g_per_cm3": 4.3}, "thermal_conductivity": {"method": "Calculated by the harmonic theory of Allen and Feldman, in r²SCAN+rVV10 without spin, by our plane-wave PAW DFT code. That relaxed each cell's atoms again at its volume, to 0.003 eV/Å, and found its force constants by perturbation theory, at 300 eV and Γ. They were interpolated to 4×4×4 wavevectors, with the long-ranged forces of the Born charges. Those forces are left out in cells 2 and 5, where the filled and empty levels at that k-point, which may be a defect's, lie within 0.5 eV, and the levels there are smeared by 0.05 eV. A mode's diffusivity sums its couplings to the others by the heat flux, and we gave that sum's delta function a Gaussian's standard deviation of 0.44 to 0.47 meV, which is four spacings of the lower half of the modes. The modes have Bose–Einstein statistics, and the structure is frozen at every temperature. Anharmonicity, the long free paths of sound waves, any electrons' heat and a film's interfaces are left out.", "known_error": "It usually reads low, and it failed its check on changes. For about 35 chalcogenide glasses and films at room temperature, it gave a median of about 0.75 of the measured value, and 0.6 to 1.15 for eight in ten. Most bulk selenides read about 0.7, as did Ge₂Sb₂Te₅, the best-measured film, while one laboratory's films and two Te-rich glasses mostly read high. It followed the changes among bulk Ge–Ga–Se glasses, but among like tellurides it did worse than assuming none. Other temperatures are unchecked, and many such glasses soften or crystallise below 600 K.", "numerical_tests": "In tests on about ten chalcogenide cells, another k-point moved the value at 300 K by up to 4%, and the recommended 500 eV by about 1% at most. Leaving out the Born charges' forces lowered it by 2 to 6%. VASP's force constants, with our own sum, gave 7% more in one cell. Twice the atoms moved GeSe₂'s by −1 ± 3%.", "at_300_k_w_per_m_k": 0.157, "its_standard_error_over_the_cells": 0.003, "by_cell_at_300_k_w_per_m_k": {"1": 0.154, "2": 0.161, "3": 0.158, "4": 0.167, "5": 0.15, "6": 0.152}, "thermal_diffusivity_at_300_k_mm2_per_s": 0.115, "by_temperature_w_per_m_k": {"100 K": 0.14, "150 K": 0.15, "200 K": 0.154, "250 K": 0.156, "300 K": 0.157, "400 K": 0.158, "500 K": 0.159, "600 K": 0.159}}, "minimum_thermal_conductivity": {"method": "Cahill and Pohl's formula, for comparison, with the speeds of sound from Voigt's averages of VASP's r²SCAN+rVV10 elastic constants. For those a learned potential proposed how the ions follow a strain.", "known_error": "It reads high. For about 35 chalcogenides, the value at 300 K was a median 1.3 times the measured one, and 1.1 to 2.1 for eight in ten. Such cells' Young's moduli average about 14% under the measured ones, so the speeds are probably a little low.", "longitudinal_and_transverse_speeds_km_per_s": [2.54, 1.4], "at_300_k_w_per_m_k": 0.31, "at_high_temperature_w_per_m_k": 0.32}, "thermodynamics": {"method": "Our harmonic sums over the same r²SCAN+rVV10 modes of our DFT code, at constant volume.", "known_error": "They weren't checked against measurements. They leave out anharmonicity, expansion, the glass transition and the configurational entropy.", "heat_capacity_j_per_g_k": {"100 K": 0.222, "150 K": 0.272, "200 K": 0.297, "250 K": 0.31, "300 K": 0.319, "400 K": 0.327, "500 K": 0.331, "600 K": 0.334}, "vibrational_entropy_at_300_k_j_per_k_and_mole_of_atoms": 38.5, "zero_point_energy_mev_per_atom": 29.5}, "vibrations": {"method": "Our sums over the same harmonic r²SCAN+rVV10 modes and Allen–Feldman diffusivities of our DFT code, with the cells pooled. A participation ratio is 1 where all atoms share a mode's energy equally.", "known_error": "They weren't checked against measurements. In four cells of various glasses, VASP's wavenumbers agreed within about 5 cm⁻¹ (root mean square). So small a cell describes the lowest band poorly, and overstates a localised mode's participation ratio.", "columns": ["per cent of the modes", "their mean diffusivity in mm²/s", "per cent of the conductivity at 300 K", "their mean participation ratio at Γ", "per cent of the infrared intensity at Γ, by the Born charges of cells 1, 3, 4 and 6"], "by_wavenumber_per_cm": {"0 to 50": [13.0, 0.329, 39.7, 0.43, 0.9], "50 to 100": [24.1, 0.174, 38.7, 0.45, 5.1], "100 to 150": [15.9, 0.086, 12.4, 0.36, 7.4], "150 to 200": [9.0, 0.023, 1.8, 0.13, 11.7], "200 to 250": [15.8, 0.026, 3.4, 0.16, 25.9], "250 to 300": [15.6, 0.028, 3.6, 0.16, 28.0], "300 to 350": [3.8, 0.012, 0.4, 0.07, 9.5], "350 to 400": [2.3, 0.005, 0.1, 0.03, 10.8], "400 to 450": [0.4, 0.001, 0.0, 0.02, 0.8]}}, "dielectric_response": {"method": "Perturbation theory in r²SCAN+rVV10 by our DFT code, on one shifted k-point, with the ions' part from the harmonic modes at Γ. One soft mode can dominate that part in a cell, so these are medians over cells 1, 3, 4 and 6.", "known_error": "These weren't checked against measurements, and defect levels in a quenched cell's gap can inflate them. In 99 chalcogenide cells the electronic constant was a median 6% above that of a method in VASP, and the static one 9%. In cell 4, the program warned that the k-points may be too few for this response.", "electronic_dielectric_constant": 7.83, "static_dielectric_constant": 11.1, "mean_born_charges_e": {"As": 0.41, "Ge": 2.21, "S": -1.71, "Se": -1.37}}, "run_times": ["r²SCAN+rVV10 relaxation, perturbation theory with a field and Allen–Feldman sums in our DFT code, 4 runs (97 to 103 atoms): 740 to 977 s each on 16 vCPUs (AMD EPYC).", "r²SCAN+rVV10 relaxation, perturbation theory and Allen–Feldman sums in our DFT code, 2 runs (97 to 103 atoms): 800 to 1,011 s each on 16 vCPUs (AMD EPYC)."]}